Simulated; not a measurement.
{"step": "MoCl5* + Si* → MoCl4* + SiCl*", "face": "Mo(111)", "about": "Part of a network of reactions for the thermal atomic layer deposition of Mo on itself. The slab was cut from the crystal at rev-vdW-DF2's lattice (a = 3.149 Å), and is 9.7 Å thick, with its lowest 50% of atoms held. In rev-vdW-DF2 its surface energy is 8% above that of the lowest face that was tried, (110). In rev-vdW-DF2's tests of this slab with Cl, CO and an adatom, a finer k-mesh than the energies' moved an energy of adsorption by up to 0.03 eV (1.5%), a wider cell (where the site was the same) by 0.010 eV (0.6%), and more held layers by 0.06 eV (3.7%), where the percentages are of those energies' mean size.", "method": "Plane-wave PAW DFT in our DFT code. rev-vdW-DF2 made the structures and vibrations, from starts that learned potentials proposed, and r²SCAN+rVV10, optB88-vdW and RPBE are single points on those structures. optB88-vdW is close kin to rev-vdW-DF2, so their agreement shows little, and RPBE has no dispersion, so it binds large fragments too weakly. A star marks what is adsorbed. Each fragment is alone in its cell on a clean face, where a film that grows is crowded and rough. Energies are electronic, with no zero-point energy unless they say so. The slab is Mo84, with its lowest 42 atoms held, in a cell of 1.20 nm² by 27.5 Å, with a dipole correction. Its k-mesh is 2×2 shifted for structures and 3×3 shifted for energies, which are extrapolated from a Gaussian smearing of 0.2 eV. Each energy had a search for lower electronic states. rev-vdW-DF2's also tested for a magnet, and the other methods have spin only where it found one. Reactants and products are each at their lowest found, and apart, from runs that aren't among those timed here. For a metal complex that any cycle doses, a whole silane, H2, O2, O3 and N2O, that is only among the forms in which it lands from the gas.", "search": "The learned potential PET-MAD began 36 scans and 80 guesses with the bonds half made, and refined the lowest.", "known_errors": ["Against 9 binding energies of H, O and small molecules on Ru, Rh and Ir, derived from measurements, the mean absolute error was 0.33 eV (29% of the mean size) in rev-vdW-DF2, 0.49 (43%) in r²SCAN+rVV10, 0.33 (29%) in optB88-vdW and 0.29 (25%) in RPBE. In rev-vdW-DF2, all of them were too strong. RPBE's error is mostly that of NH₃ and two alkanes, which it binds too weakly or not at all. In rev-vdW-DF2, 7 differences between them of over 0.2 eV (0.61 on average) were 25% off, and 100% had the right sign. So rev-vdW-DF2 missed our pass mark (0.2 eV and 25%, with differences under 50% off and 85% right in sign). Trends between faces are barely tested. No measured case had a halogen, a precursor or a large ligand, or was on Mo or a compound.", "In all 26 whole reactions that were checked against tabulated enthalpies (of metal halides, carbonyls and RuO₄), all four methods put the way from the gaseous precursor to the film too far uphill, by a mean 1.6 to 1.9 eV a molecule (47% to 57% of the mean size). Their spread doesn't show this error, and how it's shared among the steps is unknown.", "A random 162 steps were searched again on PET-MAD alone, about three times as hard and from another seed. In rev-vdW-DF2 its top was over 0.1 eV lower (about 14% of a typical barrier) in 24, and that much higher in 11. Only 10 of the lower ones were converged saddles that lead to the products, and those were at most 0.5 eV lower.", "As a test of the program alone, VASP made r²SCAN+rVV10 single points on the same structures for 1099 steps of smaller fragments without spin. Its barriers differed from our DFT code's by a mean 0.004 eV (0.6% of their mean size), and by at most 0.03."], "outcome": "Its barrier is unknown, which doesn't show that the step is slow. The search with the potential found no path from these reactants to these products.", "reaction_energy_eV": {"rev-vdW-DF2": 0.66, "r²SCAN+rVV10": 0.79, "optB88-vdW": 0.54, "RPBE": 0.35, "range": "0.44 eV, 75% of their mean size (0.25 eV without RPBE)", "signs": "agree"}, "run_times": ["a search for a fragment's poses with the learned potential PET-MAD (90 atoms): 854 s on 16 vCPUs (Intel Xeon).", "a search for a step's saddles with the learned potential PET-MAD (91 atoms): 1,488 s on 16 vCPUs (AMD EPYC)."]}